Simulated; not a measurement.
{"formula": "NiP3O9", "space_group": "Pccn", "property": "relaxed structure and formation energy", "method": {"name": "r²SCAN+U (U = 2.4 eV on Ni)", "program": "dft", "known_error": "On oxides and halides with a U in our tests, it missed measured formation enthalpies by 0.03 eV per atom and volumes by 1% on average. Its competing phases and elements may have used any of our builds. Put on one zero, their energies agreed within 0.13 meV per atom in nine of ten, but about one magnetic run in fifty ended in another state."}, "notes": ["A learned potential took the relaxation's first steps, and DFT finished it. No distortion of lower symmetry was looked for, except any that an order of spins or orbitals brings, so the crystal may be unstable against one.", "The hull is built from a list of measured and predicted phases of these elements, in the same method. Most of those were relaxed by a learned potential and then loosely by DFT, which in a few left the potential's cell as it was.", "The energies of the metals with a U, and of O₂, F₂ and Cl₂, each have a shift that is fitted to measured formation enthalpies.", "A label such as P1 counts that element's sites, in the structure's order.", "The formation energy is relative to Ni's fitted energy, black P (measured enthalpies usually start from red P or else from white P, which lies higher) and O₂'s fitted energy.", "In our tests on oxides, the gap in r²SCAN with a U missed measured ones by 0.5 eV on average, and was about as often too wide as too narrow.", "r²SCAN+U can choose the wrong magnetic order, or give one to a crystal that really has none."], "caution": "Some of these results are doubtful; see the notes after them.", "values": {"formation_energy_eV_per_atom": -2.09, "energy_above_hull_meV_per_atom": 48, "band_gap_eV": 0.54, "gap_is_direct": false, "least_direct_gap_eV": 0.55, "density_g_per_cm3": 3.13, "volume_Å3_per_atom": 12.05, "magnetic_order": "antiferromagnetic", "kind_of_order_is_decided_in_this_method": true, "net_moment_μB_per_formula_unit": 0.0, "dimensions_of_bonding": 3, "is_polar": false, "nearest_neighbours_Å": {"P–O": 1.48, "Ni–O": 1.87}, "neighbours": {"Ni": "6 O (2 at 1.87, 2 at 1.90 and 2 at 2.07 Å) [NiO₆ octahedron, uneven bonds]", "P1 and P2": "4 O at 1.48 to 1.60 Å", "O1 and O2": "2 P at 1.57 to 1.60 Å (125 to 147° apart)", "O3, O4 and O5": "1 P at 1.48 to 1.50 Å and 1 Ni at 1.87 to 2.07 Å (P–O–Ni 137 to 141°)"}, "lowest_mixture_of_other_formulas": [{"formula": "NiP4O11", "space_group": "P2_1/c", "share_of_atoms": 0.615, "formation_energy_eV_per_atom": -2.228, "structure_is_from": "the Materials Project"}, {"formula": "NiP2O6", "space_group": "C2/c", "share_of_atoms": 0.346, "formation_energy_eV_per_atom": -2.218, "structure_is_from": "our own calculations"}, {"formula": "O2", "share_of_atoms": 0.038}], "energy_above_that_mixture_meV_per_atom": 48}, "structure": {"cell": {"a": 6.326, "b": 10.496, "c": 9.435}, "sites": [["Ni", "4a", 0, 0, 0], ["P", "4c", 0.25, 0.25, 0.075], ["P", "8e", 0.1362, 0.6329, 0.7872], ["O", "4d", 0.25, 0.75, 0.2092], ["O", "8e", 0.0916, 0.1908, 0.6846], ["O", "8e", 0.1135, 0.5243, 0.6844], ["O", "8e", 0.1507, 0.1523, 0.9809], ["O", "8e", 0.2425, 0.6004, 0.9221]], "relaxed_in": "r²SCAN+U (U = 2.4 eV on Ni)", "before_relaxation": {"source": "a calculated one from the Alexandria database", "space_group": "Pccn", "cell": {"a": 6.355, "b": 10.834, "c": 9.77}, "sites": [["Ni", "4a", 0, 0, 0], ["P", "4c", 0.25, 0.25, 0.076], ["P", "8e", 0.138, 0.6333, 0.7901], ["O", "4d", 0.25, 0.75, 0.2169], ["O", "8e", 0.0909, 0.1907, 0.6821], ["O", "8e", 0.1122, 0.532, 0.6859], ["O", "8e", 0.1545, 0.1515, 0.9879], ["O", "8e", 0.2453, 0.5983, 0.9207]]}}, "notes_on_the_results": {"notes": ["Through its 6 O, Ni shares corners with 6 P. Through its 4 O, each P shares corners with 2 Ni and 2 P (P–O–P 125 to 147°).", "Another structure of this formula, one from the Materials Project in space group P1, lies 13 meV per atom above the crystal.", "Occupations of the d shells' natural orbitals, out of 1 for each spin, with U = 2.4 eV on Ni: Ni, majority 1.00 × 3, 0.99, 0.63 and minority 1.00 × 3, 0.27, 0.17.", "The electrons with a U may settle in several states, and this is the lowest that a search found in this cell.", "The band gap is indirect, from Γ to the zone-boundary point k = (0, 0, 0.5). The least direct gap lies at the zone-boundary point k = (0, 0, 0.5). Here k is in the reciprocal axes of the conventional cell."]}, "run_times": {"relaxation_and_ground_state": ["The learned potential PET-OMat, first guess at the structure, which DFT may not use (52 atoms): 10 s on 4 vCPUs (Intel Xeon).", "r²SCAN+U single point, 26 runs: from 6 s (52 atoms, 45 k-points, light settings) to 51 s (104 atoms, 16 k-points, spin-polarised, light settings) on 16 vCPUs (AMD EPYC), summing to 11 min.", "r²SCAN+U search for the lowest filling of the orbitals, 3 runs (52 atoms, 4 k-points, spin-polarised, light settings): 53 s to 9.0 min each on 4 vCPUs (Intel Xeon), summing to 16 min.", "r²SCAN+U relaxation (52 atoms, 60 k-points, spin-polarised, 8 steps): 76 s on 16 vCPUs (Intel Xeon).", "r²SCAN+U single point with band energies, 5 runs (52 atoms, 60 k-points, spin-polarised): from 26 s (bands at 9 k-points) to 90 s (bands at 96 k-points) on 16 vCPUs (AMD EPYC), summing to 3.6 min.", "Together these used 5.4 vCPU-hours."]}}